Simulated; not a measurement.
{"formula": "TlHPO3", "space_group": "P2_1/c", "property": "lattice thermal conductivity", "of": {"temperature_K": 600}, "method": {"name": "the phonons' Boltzmann equation with three-phonon, four-phonon and isotope scattering, and wave-like tunnelling between branches, on forces from r²SCAN", "program": "The DFT code, phono3py 4.13 and FourPhonon 1.3, with our own scripts for the force constants", "known_error": "In our tests near 300 K, some in PBEsol, crystals that were too anharmonic for this method or had imaginary modes came out at 0.3 to 4 times the measured value."}, "notes": ["The crystal is taken as perfectly ordered, and any mixing of its elements on one kind of site, as in a solid solution, would usually lower the conductivity, and greatly if their masses differ widely.", "Wavevectors q are in the reciprocal axes of the conventional cell.", "The vibrations are calculated without spin–orbit coupling, which can shift them with such heavy atoms.", "The remaining notes are on the crystal's structure and ground state.", "The gap in r²SCAN is typically 20 to 30% too narrow, by our tests.", "With spin–orbit coupling a gap in r²SCAN is usually too narrow, so it needn't be nearer the real one than the gap without."], "caution": "Some of these results are doubtful; see the notes after them.", "values": {"conductivity_W_per_m_K": null}, "structure": {"cell": {"a": 5.602, "b": 8.443, "c": 7.788, "beta": 95.3}, "sites": [["Tl", "4e", 0.0299, 0.2428, 0.0932], ["H", "4e", 0.4506, 0.6466, 0.693], ["P", "4e", 0.4789, 0.5508, 0.127], ["O", "4e", 0.2184, 0.5407, 0.1604], ["O", "4e", 0.3578, 0.5553, 0.741], ["O", "4e", 0.4075, 0.2146, 0.3706]], "relaxed_in": "r²SCAN", "starting_structure": "a calculated one from the Materials Project"}, "ground_state": {"method": "r²SCAN", "program": "dft", "energy_above_hull_meV_per_atom": 39, "magnetic_order": "none"}, "notes_on_the_results": {"notes": ["The conductivity isn't settled, since at 600 K the calculated widths of its phonons are on average 23.9% of their frequencies, counting none as over 100%, and we trust this perturbation theory only up to 8%. Without four-phonon scattering, whose calculated rates are unsure once they are so high, the mean width would be 10.8%. The fitted force constants give no imaginary phonon.", "The solution itself came to 0.91 W/(m K), as a mean over directions. That and the figures below may be far off, and count as no values. In our tests, crystals that were too anharmonic mostly came out at 0.4 to 0.9 times their measured conductivities, but CuI at 4 times. The force constants were fitted to the forces in 70 randomly displaced supercells, with Born charges found by perturbation theory with r²SCAN.", "By direction, the solution came to 0.76 W/(m K) along a, 1.29 along b and 0.71 along c, and its principal values are 0.60, 0.85 and 1.29. The lowest lies 37° from the normal to a and b.", "The heat capacity is 2.20 MJ/(m³ K). In displacements as large as classical thermal motion's, the cubic forces are 23% of the harmonic ones. The strongest bonds set that figure, which says little of a loosely held atom. Over all the modes, most of which carry little heat, the phonons' widths are on average 23.9% of their frequencies, and would be 10.8% without four-phonon scattering. Four-phonon collisions make 40% of the scattering of those that carry the heat.", "Half of the heat is carried by phonons below 157 cm⁻¹, and nine tenths below 485, in a spectrum that reaches 2771 and whose widest gap runs from 1312 to 2653. Half is carried by free paths of over 0.43 nm, in modes that hold 8.0% of the heat capacity. Half is carried by phonons that are faster than 1.3 km/s, and half by those that live longer than 0.35 ps. These medians follow whichever modes still carry the heat, so more scattering can raise them. Those figures are of the mean over directions. In the worst one, half of the heat is carried by modes that hold 2.6% of the heat capacity, and the carriers' velocities have a median component that way of 0.84 km/s, and their lifetimes a median of 0.61 ps. In the best, those are 4.1%, 1.3 km/s and 0.23 ps.", "By frequency, in steps of 200 cm⁻¹ from zero, the shares of the heat are 53, 22, 19, 0, 1 and 5%. By branch, counted from the lowest at each wavevector, the first 6 carry 13, 10, 11, 2, 2 and 1%, and the other 66 together 61%.", "These are the 8 modes with the largest shares of the heat on this mesh of 225 wavevectors, each with its number of equivalent wavevectors, its frequency, speed and lifetime, and their joint share: branch 3 at q = (1/9, 0, 0), ×2, 16 cm⁻¹, 2.1 km/s, 10 ps, 4.0%; branch 3 at q = (0, 0, 1/5), ×2, 19 cm⁻¹, 2.0 km/s, 4.2 ps, 2.1%; branch 3 at q = (0, 1/5, 0), ×2, 22 cm⁻¹, 2.2 km/s, 2.4 ps, 1.4%; branch 2 at q = (0, 0, 1/5), ×2, 14 cm⁻¹, 1.5 km/s, 4.3 ps, 1.3%; branch 1 at q = (1/9, 1/5, −1/5), ×4, 14 cm⁻¹, 1.3 km/s, 3.5 ps, 1.2%; branch 1 at q = (1/9, 1/5, 0), ×4, 12 cm⁻¹, 1.3 km/s, 3.6 ps, 1.2%; branch 2 at q = (0, 1/5, 0), ×2, 14 cm⁻¹, 1.4 km/s, 4.5 ps, 1.0%; branch 3 at q = (1/9, 0, −1/5), ×2, 25 cm⁻¹, 2.0 km/s, 2.1 ps, 0.9%. The modes nearest Γ also stand for the longer waves that the mesh misses, so their shares, and those of the lowest frequencies, depend on the mesh. The four-phonon rates are sampled at random, so the lifetime and share of a mode that is scattered mostly that way can be far off.", "It would be 14% higher without four-phonon scattering, the same with one isotope of each element, and the same by relaxation times, which treat every collision as resisting the flow. Tunnelling between modes gives 82% of it, or 0.75 W/(m K), which is left out of the shares of the heat above. In grains of 100 nm, whose walls scatter every phonon, it is 0.91 W/(m K), or 100% as much. That includes 0.75 W/(m K) of tunnelling, which was calculated again with the walls' scattering added to the modes' widths. Of the heat in those grains, tunnelling aside, half is carried below 167 cm⁻¹ and nine tenths below 486, and the lowest three branches carry 32%. With tunnelling, the conductivity within such a grain is 0.76 W/(m K) along a, 1.28 along b and 0.71 along c. Tunnelling isn't calculated again for the mean values without four-phonon scattering and with one isotope of each element, but is held at 0.75 W/(m K).", "By the fitted force constants, the lowest optical mode at Γ is 26 cm⁻¹, moving the atoms mostly along c, with 99% of its kinetic energy on Tl; and the lowest mode of the waves that double the cell, at q = (0, 1/2, 0), is 23 cm⁻¹, moving the atoms mostly along c, with 97% of its kinetic energy on Tl. Under 40 cm⁻¹ the fit can be off by tens of cm⁻¹, and can hide a weak instability. A mode can be low because its atoms are heavy, so these shares needn't show which atom is held most loosely.", "At 600 K its phonons are strongly damped. Heat then also shifts their frequencies, which is left out, and can change the value by a third or more. The widths and the four-phonon share may be too high, and the conductivity too low, since the crystal has stiff bonds, with phonons up to 2771 cm⁻¹, and where such bonds swing, as in a molecular ion, this method can overstate four-phonon scattering. Hydrogen's zero-point motion is large, and its effect on the force constants is left out. In our test, r²SCAN gave LiH 1.5 times its measured conductivity, and NaH 3 times a pressed pellet's.", "A separate calculation of its harmonic spectrum, by frozen waves, found no imaginary mode at its own wavevectors."]}, "run_times": {"this_property": ["Drawing of randomly displaced supercells: 2 s on 4 vCPUs (AMD EPYC).", "r²SCAN single point, 74 runs: from 8 s (72 atoms, 4 k-points) to 24 s (120 atoms, 6 k-points) on 16 vCPUs (AMD EPYC), summing to 16 min.", "r²SCAN DFPT permittivity and Born charges with their ground state (24 atoms, 24 k-points, further k-points of its own for the field's response): 23 s on 16 vCPUs (AMD EPYC).", "phono3py and FourPhonon, phonon Boltzmann transport with three-phonon scattering and randomly sampled four-phonon processes, after a fit of force constants to given forces (24 atoms, 225 three-phonon q-points): 6.5 min on 16 vCPUs (AMD EPYC).", "Together these used 6.0 vCPU-hours."]}}